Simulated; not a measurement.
{"formula": "SrVOSe2", "space_group": "C2/m", "property": "surface energy and work function", "of": {"face": "(0 0 1)", "terminations": ["SrSe, with O at 1.27 Å beneath it as cut", "Se, with V at 0.31 Å beneath it as cut"]}, "method": {"name": "r²SCAN on a slab", "program": "dft", "known_error": "In our r²SCAN tests on four faces of Fe and Ni, work functions were 0.25 to 1.0 eV too low, and Fe's mean surface energy matched measurement; other magnets' are untested."}, "notes": ["The slab was started in the crystal's magnetic order, and no other was tried at the face.", "The surface stress is rough: in our test on one face of a metal, it went from 0.8 to 1.9 N/m with the mesh and the thickness.", "The moments are sizes, for each element's outermost atoms, however deep those lie. Each is within a sphere whose radius is about 0.4 of its atom's shortest bond, so a change in that bond at the face changes the value by that alone.", "The cut breaks 13.2 Sr–Se (3.22 to 3.34 Å) and 4.4 V–Se (2.61 Å) bonds per nm², for the two new faces together.", "The slab's two sides differ, so its energy and stress are their means, and any pair of numbers is in the order of the terminations.", "The slab is bare and stoichiometric. A learned potential (PET-OMat) chose its cut and starting positions, from which r²SCAN relaxed it, with its middle held. A reconstruction may have been missed, and no other thickness was tried.", "The remaining notes are on the crystal's structure and ground state.", "Without a U, r²SCAN can turn an insulating sulfide or selenide with moments into a metal, as r²SCAN did GaV₄S₈ in our tests, though most such metals had no gap in HSE06 either.", "r²SCAN can give a metal moments that are too large, or that the real one lacks, and can choose the wrong order."], "caution": "The crystal's structure or ground state is in some doubt; see the notes after the results.", "structure": {"cell": {"a": 11.821, "b": 3.844, "c": 8.598, "beta": 90}, "sites": [["Sr", "4i", 0.2303, 0, 0.6944], ["V", "2a", 0, 0, 0], ["V", "2d", 0, 0.5, 0.5], ["O", "4i", 0.3537, 0, 0.4488], ["Se", "4i", 0.0467, 0, 0.2968], ["Se", "4i", 0.3651, 0, 0.0358]], "relaxed_in": "r²SCAN", "starting_structure": "a calculated one, made by putting other elements into a structure from the Materials Project or the Crystallography Open Database and relaxing it with the learned potential PET-OMat", "slab": {"atoms": 20, "thickness_A": 17.2, "surface_cell": {"a": 3.84, "b": 6.22, "gamma": 108.0}}}, "values": {"mean_surface_energy_J_per_m2": 0.45, "work_function_eV": [3.77, 5.61], "mean_tensile_surface_stress_averaged_over_directions_N_per_m": 1.1, "outer_atoms_move_out_from_slab_middle_A": [{"Se": 0.08, "Sr": -0.17}, {"Se": 0.19}], "moment_within_spheres_of_topmost_atoms_μB": [{"V": 0.76}, {"V": 1.38}], "their_moment_within_spheres_in_the_crystal_μB": [{"V": 0.76}, {"V": 1.52}]}, "ground_state": {"method": "r²SCAN", "program": "dft", "energy_above_hull_meV_per_atom": 98, "magnetic_order": "ferromagnetic", "kind_of_order_is_decided_in_this_method": false}, "notes_on_the_results": {"notes": ["The remaining notes are on the crystal's structure and ground state.", "The magnetic order is undecided, since the lowest states are too close to rank with confidence."]}, "run_times": {"this_property": ["The learned potential PET-OMat, first guess at the structure, which DFT may not use (10 atoms): 8 s on 4 vCPUs (Intel Xeon).", "The learned potential PET-OMat, screening and relaxations of candidate slabs, 3 runs (at most 96 atoms): from 55 s (1 face) to 5.2 min (15 faces) on 16 vCPUs (AMD EPYC), summing to 7.2 min.", "r²SCAN relaxation in a fixed cell, 3 runs (spin-polarised, cell with vacuum): from 1.8 min (20 atoms, 60 k-points, 6 steps) to 11 min (40 atoms, 25 k-points, 15 steps) on 16 vCPUs, summing to 20 min.", "r²SCAN single point, 6 runs (spin-polarised): from 72 s (10 atoms, 1,080 k-points) to 8.2 min (30 atoms, 90 k-points, cell with vacuum) on 16 vCPUs, summing to 21 min.", "Together these used 13 vCPU-hours.", "These runs were for 3 cuts of its faces together."]}}